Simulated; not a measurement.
{"formula": "C14H26N2O12Zn", "space_group": "P-1", "property": "band gap under pressure", "method": {"name": "r²SCAN+rVV10, from cells of slightly less and more volume with the shape and atoms relaxed, at 0 K", "program": "dft", "known_error": "In our tests of r²SCAN on nine mostly stiff crystals without moments, the gap's dE/d ln V was on average 1.0 eV from the measured one and its dE/dP 7 meV per GPa, though a soft crystal's error per GPa can be many times that."}, "notes": ["Its molecules, chains or layers are only weakly bound to one another, so the modulus, and any slope per GPa, is rough.", "The remaining notes are on the crystal's structure and ground state.", "The gap in r²SCAN+rVV10 is typically 20 to 30% too narrow, by our tests."], "structure": {"cell": {"a": 6.74, "b": 7.759, "c": 9.667, "alpha": 79.62, "beta": 86.19, "gamma": 71.97}, "sites": [["N", "2i", 0.0388, 0.8066, 0.188], ["H", "2i", 0.0759, -0.0158, 0.6957], ["H", "2i", 0.1064, 0.1851, 0.4752], ["H", "2i", 0.1223, 0.357, 0.299], ["H", "2i", 0.145, 0.5798, 0.0892], ["H", "2i", 0.2412, 0.0893, 0.1724], ["H", "2i", 0.2418, 0.1961, 0.0182], ["H", "2i", 0.3093, 0.7663, 0.8671], ["H", "2i", 0.3996, 0.8166, 0.997], ["H", "2i", 0.3815, 0.3817, 0.8395], ["H", "2i", 0.4022, 0.9058, 0.4069], ["H", "2i", 0.4176, 0.3694, 0.6092], ["H", "2i", 0.4463, 0.1739, 0.8128], ["H", "2i", 0.5016, 0.0537, 0.3318], ["Zn", "1a", 0, 0, 0], ["C", "2i", 0.0081, 0.5638, 0.4348], ["C", "2i", 0.0293, 0.1317, 0.6916], ["C", "2i", 0.047, 0.2465, 0.5676], ["C", "2i", 0.0787, 0.5009, 0.3082], ["C", "2i", 0.0923, 0.6254, 0.1888], ["C", "2i", 0.3972, 0.6462, 0.6458], ["C", "2i", 0.4527, 0.4946, 0.5625], ["O", "2i", 0.1497, 0.1591, 0.0936], ["O", "2i", 0.2923, 0.8652, 0.9237], ["O", "2i", 0.3512, 0.6036, 0.774], ["O", "2i", 0.4005, 0.8045, 0.5879], ["O", "2i", 0.4038, 0.2521, 0.8855], ["O", "2i", 0.4225, 0.9728, 0.3131]], "relaxed_in": "r²SCAN+rVV10", "starting_structure": "a measured one from the Crystallography Open Database"}, "values": {"gap_slope_with_pressure_meV_per_GPa": -110, "gap_slope_with_log_volume_eV": 1.86, "least_direct_gap_slope_with_log_volume_eV": 2.07, "hydrostatic_bulk_modulus_GPa": 16.9}, "ground_state": {"method": "r²SCAN+rVV10", "program": "dft", "energy_above_hull_meV_per_atom": 115, "band_gap_eV": 2.87, "magnetic_order": "none"}, "notes_on_the_results": {"notes": ["With 2% less and more volume (steps of 0.02 in ln V), and the shape and atoms relaxed, the pressure changes by +0.36 and −0.32 GPa, which is a bulk modulus of 16.9 GPa. Each 1% of volume changes a by 0.63%, b by 0.20% and c by 0.07%, and the angles too.", "The r²SCAN+rVV10 gap changes by −38 meV when squeezed and by +36 meV when stretched, so dE/d ln V is 1.86 eV and dE/dP is −109.8 meV per GPa.", "The least direct gap changes by −41 meV when squeezed and by +42 meV when stretched, so its dE/d ln V is 2.07 eV and its dE/dP is −122.0 meV per GPa.", "The remaining notes are on the crystal's structure and ground state.", "Its volume ends 6% smaller than in the measured structure from which it began. The calculation leaves out thermal and zero-point expansion."]}, "run_times": {"this_property": ["r²SCAN+rVV10 relaxation in a fixed cell, 11 runs (55 atoms, 90 k-points): from 20 s (1 step) to 71 s (8 steps) on 16 vCPUs (AMD EPYC), summing to 8.3 min.", "r²SCAN+rVV10 single point with band energies, 3 runs (55 atoms, 24 k-points): from 12 s (bands at 45 k-points) to 15 s (bands at 49 k-points) on 16 vCPUs (AMD EPYC), summing to 42 s.", "Together these used 2.4 vCPU-hours."]}}